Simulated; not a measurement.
{"formula": "Ba2Zn4GaSn3", "space_group": "P-4m2", "property": "electric field gradients and quadrupole couplings", "method": {"name": "r²SCAN", "program": "dft", "known_error": "In our tests on 74 crystals, 83 quadrupole couplings of various elements lay typically 10% from the measured ones, and within 25% four times in five, though small ones can be far off."}, "notes": ["The gradients are for atoms at rest. Vzz is the tensor's principal value of largest size. A coupling is the size of eQVzz/h, for the isotope's tabulated quadrupole moment Q (Stone, IAEA, INDC(NDS)-0833, 2021). A site's number counts its element's sites in the structure's order.", "Spin–orbit coupling is left out, which can move the gradients at and beside Sn. In our tests it moved some heavy elements' by next to nothing, and Bi's in Bi₂Se₃ by over half."], "caution": "Some of these results are doubtful; see the notes after them.", "values": {"sites": {"Ba": {"Vzz_1e21_V_per_m2": 3.93, "asymmetry": 0.32, "isotope": "137Ba", "quadrupole_coupling_size_MHz": 22.4, "highest_NQR_line_MHz": 11.4}, "Zn1": {"Vzz_1e21_V_per_m2": -2.47, "asymmetry": 0.0, "isotope": "67Zn", "quadrupole_coupling_size_MHz": 7.27, "highest_NQR_line_MHz": 2.18}, "Zn2": {"Vzz_1e21_V_per_m2": -2.62, "asymmetry": 0.0, "isotope": "67Zn", "quadrupole_coupling_size_MHz": 7.72, "highest_NQR_line_MHz": 2.31}, "Zn3": {"Vzz_1e21_V_per_m2": 1.15, "asymmetry": 0.99, "isotope": "67Zn", "quadrupole_coupling_size_MHz": 3.39, "highest_NQR_line_MHz": 0.898}, "Ga": {"Vzz_1e21_V_per_m2": -8.57, "asymmetry": 0.0, "Vzz_axis": "along c", "isotope": "69Ga", "quadrupole_coupling_size_MHz": 35.4, "highest_NQR_line_MHz": 17.7}, "Sn1": {"Vzz_1e21_V_per_m2": -15.7, "asymmetry": 0.0}, "Sn2": {"Vzz_1e21_V_per_m2": 1.42, "asymmetry": 0.23}}}, "structure": {"cell": {"a": 4.669, "c": 11.311}, "sites": [["Ba", "2g", 0, 0.5, 0.2473], ["Zn", "1a", 0, 0, 0], ["Zn", "1b", 0.5, 0.5, 0], ["Zn", "2g", 0, 0.5, 0.6287], ["Ga", "1c", 0.5, 0.5, 0.5], ["Sn", "1d", 0, 0, 0.5], ["Sn", "2g", 0, 0.5, 0.8692]], "relaxed_in": "r²SCAN", "starting_structure": "a calculated one from the Alexandria database"}, "ground_state": {"method": "r²SCAN", "program": "dft", "energy_above_hull_meV_per_atom": 13, "magnetic_order": "none"}, "notes_on_the_results": {"notes": ["By Löwdin's projections, Ga's p orbital along the axis of Vzz holds 1.01 electrons, and the two across it 0.71 each on average. These counts move charge from anions to cations, so they compare only between sites with like neighbours, and to about 0.03 electron. In our tests such counts followed large changes of a gradient, but not always those of about 10%.", "At Ba, Zn1, Zn2, Zn3, Sn1 and Sn2, a coarser mesh of k-points may change the gradient by up to a quarter, or by 0.04 × 10²¹ V/m² where it is small.", "Where the asymmetry is near 1, Vzz's sign and axis say little."]}, "run_times": {"this_property": ["r²SCAN single point with electric field gradients, 2 runs (10 atoms): 19 s (768 k-points) and 30 s (1,620 k-points) on 16 vCPUs (AMD EPYC).", "r²SCAN single point (10 atoms, 384 k-points): 54 s on 4 vCPUs (AMD EPYC).", "Together these used 17 vCPU-minutes."]}}